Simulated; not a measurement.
{"material": "amorphous Hf₁O₁.₇₁N₀.₁₉ on GaSb", "family": "amorphous insulators on silicon, germanium and other cubic channels", "design": {"channel": "GaSb", "host": "Hf", "guest": "Hf", "share": 0.3, "nitrogen": 0.1}, "what": "one periodic stack of amorphous Hf₁O₁.₇₁N₀.₁₉ and GaSb(001), with two interfaces", "formula": "Ga48Hf53N12O100Sb40", "method": "A stack is periodic, with two abrupt interfaces on GaSb(001), and has no native oxide, interlayer, hydrogen or fixed charge. Both of the channel's faces end in Ga. The insulator has just enough extra anions to take the electrons of the faces' cut bonds. The insulator was melted and quenched between the faces by the learned potential PET-MAD, with every mass set to 25 u, under restraints that keep the channel whole, its back bonds free of anions, the anions apart and the film unpolarised. Then r²SCAN relaxed it for up to about eight steps at one k-point, with the channel's inner planes held, and lined up the two sides by the potentials at their atoms. The insulator's edges are medians over 6 cells of the glass alone, which PET-MAD quenched and r²SCAN relaxed. They are from PBE0 with 1/ε∞ of exact exchange, in one snapshot of PET-MAD's zero-point and 300 K vibrations. The channel's edges are HSE06's at r²SCAN's lattice, with the valence edge raised as spin–orbit coupling raises r²SCAN's. The code is our DFT code, but for the channel's lattice and spin–orbit shift and the glass's ε∞, which are VASP's.", "check_against_measurements": {"summary": "This method failed its check, against internal photoemission from one group on 12 channels and photoemission from seven groups on silicon. Between channels, a change in the insulator's conduction edge over the channel's valence edge was 0.68 eV off (root mean square), where 0.5 was allowed and predicting no change gives 0.70. A change of insulator was 0.69 eV off for electrons, against 0.64, and 0.87 for holes, against 0.92. Without silica, both were about twice as far off as predicting no change. Against internal photoemission, the conduction edges of insulators other than silica lay 0.5 eV too low on silicon, on average, and 0.5 eV too high on germanium. Barriers for holes were 0.7 eV too high on average, and Al₂O₃'s and HfO₂'s on silicon 0.9 to 2.3 eV too high. Nine of the alloy channels weren't compared, SiGe among them. The channel's gap, which the barrier for electrons subtracts, is unchecked, as are the density, the permittivity and the bonds.", "properties": {}}, "caveats": ["The potential feels no long-range field, and it sets where the ions near the interface end up, and so the interface's dipole. Melting eight pairs again in r²SCAN moved their mean barriers by up to 0.7 eV, and the standard errors leave that out.", "A stack has a gap if r²SCAN gives it over 0.3 eV at its one k-point. The others are averaged in, and the mean is unsound if they are the majority.", "By our own rule, a cell is partly crystallised if its cations' strongest Bragg peak is over half a perfect crystal's. Glassy ones have 0.15 to 0.4 of it, and some lie between.", "The hybrid's gaps of these glasses can miss those of real films by about 2 eV either way. Silica's is 9.9 eV against a measured 8.9 (Afanas'ev and Stesmans, 2000)."], "this_stack": {"electron_barrier_ev": 1.829, "hole_barrier_ev": 2.951, "r2scan_gap_at_one_k_point_ev": 1.161}, "mean_of_all_stacks": {"electron_barrier_ev": 2.028, "hole_barrier_ev": 2.752, "percent_with_a_gap": 90.0}, "partly_crystallised": false, "strongest_bragg_peak_of_the_cations": 0.227, "mean_atom_of_the_channel_faces": {"bonds_to_insulator_anions": 2.0, "bonds_to_insulator_cations": 0.125, "bonds_along_the_face": 0.0, "share_with_under_four_bonds": 0.125}, "largest_force_left_ev_angstrom": 0.062, "quench_ps": 13.8, "structure_from_learned_potential": {"lattice_angstrom": [[12.272, 0.0, 0.0], [0.0, 12.272, 0.0], [0.0, 0.0, 32.202]], "sites_fractional": [["Ga", 0.9986, 0.9461, 0.472], ["Ga", 0.2585, 0.3057, 0.4888], ["Ga", 0.9967, 0.4979, 0.4747], ["Ga", 0.2824, 0.7681, 0.4732], ["Ga", 0.4686, 0.9761, 0.48], ["Ga", 0.7864, 0.2886, 0.4731], ["Ga", 0.4752, 0.4716, 0.4749], ["Ga", 0.7547, 0.7727, 0.4742], ["Sb", 0.1321, 0.383, 0.4293], ["Sb", 0.3657, 0.137, 0.4385], ["Sb", 0.1363, 0.8594, 0.4219], ["Sb", 0.3846, 0.6235, 0.4274], ["Sb", 0.6288, 0.377, 0.4283], ["Sb", 0.8856, 0.1188, 0.4352], ["Sb", 0.6176, 0.8837, 0.4282], ["Sb", 0.8708, 0.6298, 0.4301], ["Ga", 0.0023, 0.2489, 0.3837], ["Ga", 0.259, 0.0097, 0.3833], ["Ga", 0.9951, 0.744, 0.3793], ["Ga", 0.2534, 0.5054, 0.3804], ["Ga", 0.4973, 0.2448, 0.3847], ["Ga", 0.7525, 0.0064, 0.3829], ["Ga", 0.5035, 0.752, 0.38], ["Ga", 0.75, 0.5021, 0.381], ["Sb", 0.125, 0.125, 0.3335], ["Sb", 0.375, 0.375, 0.3335], ["Sb", 0.125, 0.625, 0.3335], ["Sb", 0.375, 0.875, 0.3335], ["Sb", 0.625, 0.125, 0.3335], ["Sb", 0.875, 0.375, 0.3335], ["Sb", 0.625, 0.625, 0.3335], ["Sb", 0.875, 0.875, 0.3335], ["Ga", 0.0, 0.0, 0.2858], ["Ga", 0.25, 0.25, 0.2858], ["Ga", 0.0, 0.5, 0.2858], ["Ga", 0.25, 0.75, 0.2858], ["Ga", 0.5, 0.0, 0.2858], ["Ga", 0.75, 0.25, 0.2858], ["Ga", 0.5, 0.5, 0.2858], ["Ga", 0.75, 0.75, 0.2858], ["Sb", 0.125, 0.375, 0.2382], ["Sb", 0.375, 0.125, 0.2382], ["Sb", 0.125, 0.875, 0.2382], ["Sb", 0.375, 0.625, 0.2382], ["Sb", 0.625, 0.375, 0.2382], ["Sb", 0.875, 0.125, 0.2382], ["Sb", 0.625, 0.875, 0.2382], ["Sb", 0.875, 0.625, 0.2382], ["Ga", 0.0, 0.25, 0.1905], ["Ga", 0.25, 0.0, 0.1905], ["Ga", 0.0, 0.75, 0.1905], ["Ga", 0.25, 0.5, 0.1905], ["Ga", 0.5, 0.25, 0.1905], ["Ga", 0.75, 0.0, 0.1905], ["Ga", 0.5, 0.75, 0.1905], ["Ga", 0.75, 0.5, 0.1905], ["Sb", 0.125, 0.125, 0.1429], ["Sb", 0.375, 0.375, 0.1429], ["Sb", 0.125, 0.625, 0.1429], ["Sb", 0.375, 0.875, 0.1429], ["Sb", 0.625, 0.125, 0.1429], ["Sb", 0.875, 0.375, 0.1429], ["Sb", 0.625, 0.625, 0.1429], ["Sb", 0.875, 0.875, 0.1429], ["Ga", 0.9927, 0.0107, 0.0942], ["Ga", 0.2479, 0.2453, 0.0925], ["Ga", 0.9934, 0.5065, 0.0911], ["Ga", 0.2482, 0.7514, 0.0981], ["Ga", 0.4906, 0.0129, 0.0956], ["Ga", 0.7425, 0.2578, 0.0946], ["Ga", 0.5116, 0.4925, 0.0939], ["Ga", 0.7565, 0.7443, 0.0959], ["Sb", 0.1137, 0.3688, 0.0444], ["Sb", 0.3675, 0.1214, 0.0386], ["Sb", 0.122, 0.8687, 0.0513], ["Sb", 0.3831, 0.635, 0.053], ["Sb", 0.6116, 0.3594, 0.0414], ["Sb", 0.886, 0.1586, 0.0499], ["Sb", 0.6324, 0.8888, 0.0577], ["Sb", 0.8624, 0.6272, 0.0382], ["Ga", 0.9938, 0.3025, 0.975], ["Ga", 0.2509, 0.9594, 0.9966], ["Ga", 0.9683, 0.7945, 0.0001], ["Ga", 0.2811, 0.4765, 0.016], ["Ga", 0.404, 0.2767, 0.9788], ["Ga", 0.7695, 0.0077, 0.0147], ["Ga", 0.5283, 0.7525, 0.0127], ["Ga", 0.7559, 0.4614, 0.9919], ["O", 0.2331, 0.1119, 0.7679], ["Hf", 0.6943, 0.0199, 0.7481], ["O", 0.675, 0.9933, 0.6846], ["N", 0.9277, 0.8246, 0.8255], ["O", 0.993, 0.6722, 0.6502], ["O", 0.6098, 0.6271, 0.8545], ["O", 0.4552, 0.0775, 0.6386], ["O", 0.0306, 0.0162, 0.7324], ["O", 0.1672, 0.9243, 0.8323], ["O", 0.5428, 0.9608, 0.5331], ["O", 0.5701, 0.2897, 0.7099], ["Hf", 0.8395, 0.776, 0.7708], ["Hf", 0.2168, 0.5417, 0.7925], ["Hf", 0.7938, 0.524, 0.716], ["O", 0.9137, 0.0428, 0.6603], ["Hf", 0.1415, 0.1482, 0.9236], ["Hf", 0.1875, 0.2497, 0.6833], ["Hf", 0.7261, 0.284, 0.7301], ["Hf", 0.2001, 0.087, 0.828], ["Hf", 0.24, 0.9248, 0.5491], ["N", 0.0698, 0.2546, 0.7279], ["O", 0.757, 0.5372, 0.5244], ["Hf", 0.6687, 0.2918, 0.5818], ["Hf", 0.9288, 0.0008, 0.9422], ["O", 0.2491, 0.7358, 0.5279], ["O", 0.5017, 0.5552, 0.5201], ["Hf", 0.5431, 0.6534, 0.6498], ["Hf", 0.0084, 0.3955, 0.7481], ["O", 0.6987, 0.5986, 0.6717], ["Hf", 0.4142, 0.1275, 0.9034], ["Hf", 0.099, 0.7827, 0.8058], ["O", 0.7143, 0.671, 0.7871], ["O", 0.8342, 0.9627, 0.8896], ["O", 0.1003, 0.7719, 0.8757], ["O", 0.929, 0.5926, 0.8845], ["O", 0.8993, 0.557, 0.769], ["O", 0.28, 0.4267, 0.8322], ["Hf", 0.032, 0.6114, 0.5903], ["O", 0.2392, 0.4047, 0.6671], ["O", 0.8349, 0.0984, 0.8138], ["Hf", 0.9419, 0.9937, 0.8418], ["N", 0.6735, 0.448, 0.7502], ["O", 0.1723, 0.6812, 0.6061], ["O", 0.1478, 0.0053, 0.9579], ["O", 0.2044, 0.5046, 0.903], ["O", 0.0669, 0.9196, 0.5258], ["O", 0.6848, 0.1317, 0.6049], ["O", 0.7908, 0.3648, 0.6811], ["Hf", 0.216, 0.3762, 0.594], ["O", 0.0828, 0.4211, 0.8085], ["O", 0.4758, 0.5247, 0.6856], ["O", 0.4582, 0.428, 0.8875], ["O", 0.3151, 0.1481, 0.7026], ["O", 0.9734, 0.3914, 0.8728], ["Hf", 0.0288, 0.6348, 0.7098], ["O", 0.8379, 0.8509, 0.6491], ["O", 0.1906, 0.6689, 0.6929], ["O", 0.3624, 0.6651, 0.6468], ["N", 0.5926, 0.835, 0.8804], ["O", 0.8528, 0.6907, 0.7089], ["Hf", 0.6069, 0.7766, 0.8216], ["O", 0.3054, 0.1921, 0.9432], ["O", 0.5899, 0.9354, 0.6156], ["O", 0.1471, 0.0872, 0.6654], ["O", 0.194, 0.3117, 0.5399], ["N", 0.567, 0.7658, 0.9596], ["O", 0.3212, 0.9352, 0.6786], ["O", 0.3031, 0.8683, 0.9525], ["O", 0.4726, 0.7886, 0.7919], ["O", 0.3391, 0.9032, 0.4956], ["Hf", 0.3242, 0.6683, 0.5779], ["O", 0.3029, 0.5072, 0.5824], ["Hf", 0.7174, 0.2048, 0.8349], ["Hf", 0.6035, 0.3594, 0.907], ["N", 0.8825, 0.4012, 0.9657], ["Hf", 0.5172, 0.0767, 0.5797], ["Hf", 0.336, 0.8561, 0.8082], ["N", 0.9545, 0.484, 0.695], ["O", 0.2529, 0.7015, 0.8033], ["O", 0.421, 0.6595, 0.9144], ["O", 0.2692, 0.0472, 0.8881], ["O", 0.6482, 0.1677, 0.779], ["N", 0.8729, 0.311, 0.7696], ["Hf", 0.2394, 0.795, 0.6531], ["Hf", 0.6621, 0.9735, 0.9063], ["O", 0.495, 0.6991, 0.5847], ["O", 0.8408, 0.3258, 0.5952], ["O", 0.5167, 0.0233, 0.7337], ["O", 0.7547, 0.2973, 0.8923], ["Hf", 0.6262, 0.5801, 0.5545], ["O", 0.3368, 0.5058, 0.747], ["O", 0.835, 0.914, 0.7378], ["O", 0.6047, 0.3399, 0.8417], ["Hf", 0.8415, 0.439, 0.907], ["O", 0.4212, 0.291, 0.7699], ["Hf", 0.1928, 0.9986, 0.7208], ["Hf", 0.8241, 0.6885, 0.6407], ["Hf", 0.4421, 0.8251, 0.9193], ["O", 0.1519, 0.0332, 0.5892], ["O", 0.5305, 0.2265, 0.5623], ["N", 0.2988, 0.8511, 0.5983], ["Hf", 0.2917, 0.067, 0.6274], ["O", 0.108, 0.8767, 0.6764], ["Hf", 0.4027, 0.1307, 0.758], ["Hf", 0.0269, 0.1027, 0.6202], ["O", 0.7396, 0.3068, 0.5278], ["O", 0.6662, 0.7384, 0.5199], ["O", 0.6812, 0.6984, 0.6045], ["N", 0.3712, 0.4264, 0.9744], ["O", 0.999, 0.5356, 0.5324], ["Hf", 0.1357, 0.379, 0.874], ["O", 0.4978, 0.9961, 0.9239], ["O", 0.263, 0.229, 0.6221], ["O", 0.5141, 0.2436, 0.9363], ["Hf", 0.3552, 0.5165, 0.9205], ["O", 0.4086, 0.207, 0.8506], ["Hf", 0.9349, 0.7532, 0.8888], ["Hf", 0.6441, 0.6721, 0.9154], ["O", 0.7868, 0.7369, 0.915], ["Hf", 0.7634, 0.9982, 0.6262], ["Hf", 0.2991, 0.5442, 0.6891], ["O", 0.9069, 0.3777, 0.4898], ["Hf", 0.9523, 0.9088, 0.694], ["O", 0.6403, 0.1, 0.869], ["O", 0.3316, 0.8431, 0.8712], ["O", 0.1072, 0.3107, 0.9329], ["N", 0.6835, 0.497, 0.9323], ["O", 0.9924, 0.8319, 0.9417], ["O", 0.0729, 0.4532, 0.6078], ["O", 0.9852, 0.154, 0.955], ["O", 0.3923, 0.36, 0.4904], ["Hf", 0.429, 0.3584, 0.8286], ["O", 0.3528, 0.0521, 0.5668], ["O", 0.5012, 0.484, 0.7967], ["Hf", 0.9498, 0.1587, 0.7596], ["O", 0.07, 0.6238, 0.8153], ["O", 0.3745, 0.0184, 0.8058], ["O", 0.871, 0.8674, 0.4941], ["O", 0.8062, 0.132, 0.7271], ["O", 0.0092, 0.7719, 0.7493], ["Hf", 0.6103, 0.8295, 0.5664], ["Hf", 0.9173, 0.8837, 0.554], ["O", 0.0414, 0.1006, 0.8087], ["Hf", 0.6611, 0.5176, 0.8098], ["O", 0.6972, 0.8881, 0.79], ["O", 0.8991, 0.9299, 1.0], ["O", 0.2211, 0.8756, 0.7597], ["O", 0.6285, 0.4488, 0.5913], ["O", 0.1711, 0.2214, 0.8641], ["Hf", 0.949, 0.5156, 0.8275], ["Hf", 0.5136, 0.9511, 0.6752], ["O", 0.1288, 0.5216, 0.7398], ["O", 0.7563, 0.903, 0.5721], ["O", 0.533, 0.7895, 0.6788], ["O", 0.8779, 0.5342, 0.607], ["Hf", 0.1815, 0.899, 0.9016], ["O", 0.7899, 0.4758, 0.8422], ["O", 0.9127, 0.0303, 0.5837], ["Hf", 0.9312, 0.3906, 0.6421], ["N", 0.0459, 0.0217, 0.8905], ["Hf", 0.8603, 0.4368, 0.5469], ["Hf", 0.5063, 0.4214, 0.7354], ["O", 0.0407, 0.2597, 0.6381], ["O", 0.7508, 0.0233, 0.9567], ["O", 0.9257, 0.7392, 0.5792]]}, "structure_after_r2scan": {"lattice_angstrom": [[12.272, 0.0, 0.0], [0.0, 12.272, 0.0], [0.0, 0.0, 32.202]], "sites_fractional": [["Ga", 0.9974, 0.9442, 0.4717], ["Ga", 0.2622, 0.2965, 0.487], ["Ga", 0.992, 0.4904, 0.4736], ["Ga", 0.2795, 0.7652, 0.4714], ["Ga", 0.4684, 0.9703, 0.4793], ["Ga", 0.7823, 0.2827, 0.4718], ["Ga", 0.4702, 0.475, 0.4748], ["Ga", 0.753, 0.7681, 0.4731], ["Sb", 0.1321, 0.3801, 0.4294], ["Sb", 0.3664, 0.133, 0.4387], ["Sb", 0.1344, 0.859, 0.4215], ["Sb", 0.3833, 0.6236, 0.426], ["Sb", 0.6265, 0.3782, 0.4292], ["Sb", 0.8851, 0.1165, 0.4353], ["Sb", 0.6176, 0.8821, 0.4279], ["Sb", 0.8696, 0.626, 0.4301], ["Ga", 0.0015, 0.2483, 0.3835], ["Ga", 0.2578, 0.0086, 0.3829], ["Ga", 0.9934, 0.7419, 0.3793], ["Ga", 0.2511, 0.5037, 0.38], ["Ga", 0.4974, 0.2456, 0.3847], ["Ga", 0.7528, 0.006, 0.3825], ["Ga", 0.5036, 0.7517, 0.3793], ["Ga", 0.748, 0.5, 0.3807], ["Sb", 0.125, 0.125, 0.3335], ["Sb", 0.375, 0.375, 0.3335], ["Sb", 0.125, 0.625, 0.3335], ["Sb", 0.375, 0.875, 0.3335], ["Sb", 0.625, 0.125, 0.3335], ["Sb", 0.875, 0.375, 0.3335], ["Sb", 0.625, 0.625, 0.3335], ["Sb", 0.875, 0.875, 0.3335], ["Ga", 0.0, 0.0, 0.2858], ["Ga", 0.25, 0.25, 0.2858], ["Ga", 0.0, 0.5, 0.2858], ["Ga", 0.25, 0.75, 0.2858], ["Ga", 0.5, 0.0, 0.2858], ["Ga", 0.75, 0.25, 0.2858], ["Ga", 0.5, 0.5, 0.2858], ["Ga", 0.75, 0.75, 0.2858], ["Sb", 0.125, 0.375, 0.2382], ["Sb", 0.375, 0.125, 0.2382], ["Sb", 0.125, 0.875, 0.2382], ["Sb", 0.375, 0.625, 0.2382], ["Sb", 0.625, 0.375, 0.2382], ["Sb", 0.875, 0.125, 0.2382], ["Sb", 0.625, 0.875, 0.2382], ["Sb", 0.875, 0.625, 0.2382], ["Ga", 0.0, 0.25, 0.1905], ["Ga", 0.25, 0.0, 0.1905], ["Ga", 0.0, 0.75, 0.1905], ["Ga", 0.25, 0.5, 0.1905], ["Ga", 0.5, 0.25, 0.1905], ["Ga", 0.75, 0.0, 0.1905], ["Ga", 0.5, 0.75, 0.1905], ["Ga", 0.75, 0.5, 0.1905], ["Sb", 0.125, 0.125, 0.1429], ["Sb", 0.375, 0.375, 0.1429], ["Sb", 0.125, 0.625, 0.1429], ["Sb", 0.375, 0.875, 0.1429], ["Sb", 0.625, 0.125, 0.1429], ["Sb", 0.875, 0.375, 0.1429], ["Sb", 0.625, 0.625, 0.1429], ["Sb", 0.875, 0.875, 0.1429], ["Ga", 0.996, 0.0077, 0.0941], ["Ga", 0.2472, 0.2441, 0.0924], ["Ga", 0.9941, 0.5043, 0.0912], ["Ga", 0.2504, 0.7487, 0.0982], ["Ga", 0.4923, 0.011, 0.0957], ["Ga", 0.744, 0.2567, 0.0947], ["Ga", 0.5124, 0.4905, 0.0938], ["Ga", 0.7567, 0.743, 0.0957], ["Sb", 0.1111, 0.3635, 0.0438], ["Sb", 0.3655, 0.1161, 0.0392], ["Sb", 0.1229, 0.864, 0.0513], ["Sb", 0.3807, 0.6292, 0.052], ["Sb", 0.6099, 0.3533, 0.0408], ["Sb", 0.8859, 0.1536, 0.0491], ["Sb", 0.6305, 0.8848, 0.0564], ["Sb", 0.8605, 0.6203, 0.0379], ["Ga", 0.9909, 0.2858, 0.9759], ["Ga", 0.252, 0.9528, 0.9967], ["Ga", 0.9694, 0.7857, 0.0015], ["Ga", 0.2812, 0.4673, 0.0169], ["Ga", 0.4024, 0.2665, 0.9791], ["Ga", 0.7708, 0.0001, 0.0147], ["Ga", 0.5293, 0.7421, 0.013], ["Ga", 0.7564, 0.452, 0.9914], ["O", 0.2336, 0.0912, 0.7619], ["Hf", 0.6927, 0.0063, 0.748], ["O", 0.676, 0.9836, 0.6838], ["N", 0.9293, 0.8098, 0.8262], ["O", 0.9926, 0.6612, 0.6484], ["O", 0.6105, 0.6157, 0.8549], ["O", 0.4544, 0.0651, 0.6382], ["O", 0.0216, 0.9992, 0.7314], ["O", 0.1722, 0.9109, 0.8325], ["O", 0.5417, 0.9526, 0.5327], ["O", 0.5704, 0.2761, 0.711], ["Hf", 0.842, 0.7575, 0.7714], ["Hf", 0.2165, 0.5286, 0.7924], ["Hf", 0.7926, 0.5132, 0.716], ["O", 0.9106, 0.0284, 0.661], ["Hf", 0.1416, 0.1353, 0.9226], ["Hf", 0.1932, 0.2407, 0.6842], ["Hf", 0.7271, 0.2722, 0.7304], ["Hf", 0.2075, 0.0723, 0.8255], ["Hf", 0.2412, 0.9136, 0.549], ["N", 0.0721, 0.2425, 0.7282], ["O", 0.7484, 0.5291, 0.5219], ["Hf", 0.6646, 0.283, 0.5807], ["Hf", 0.9281, 0.9866, 0.9423], ["O", 0.2492, 0.7273, 0.5259], ["O", 0.4852, 0.5569, 0.522], ["Hf", 0.5432, 0.6427, 0.6489], ["Hf", 0.0109, 0.3832, 0.7468], ["O", 0.6984, 0.5882, 0.6714], ["Hf", 0.4149, 0.1146, 0.9044], ["Hf", 0.1009, 0.768, 0.8066], ["O", 0.711, 0.6602, 0.7866], ["O", 0.8339, 0.952, 0.8889], ["O", 0.1043, 0.7591, 0.8762], ["O", 0.9274, 0.5796, 0.8833], ["O", 0.8947, 0.5555, 0.769], ["O", 0.2792, 0.4132, 0.8319], ["Hf", 0.0313, 0.602, 0.5887], ["O", 0.2368, 0.396, 0.6654], ["O", 0.8438, 0.099, 0.8175], ["Hf", 0.944, 0.9818, 0.8423], ["N", 0.6731, 0.4356, 0.7503], ["O", 0.1723, 0.6717, 0.6038], ["O", 0.1492, 0.9936, 0.9573], ["O", 0.1991, 0.488, 0.9023], ["O", 0.0674, 0.9134, 0.5251], ["O", 0.6832, 0.1226, 0.6039], ["O", 0.7898, 0.3523, 0.6812], ["Hf", 0.213, 0.3667, 0.593], ["O", 0.0825, 0.4085, 0.8074], ["O", 0.4765, 0.5133, 0.6853], ["O", 0.4575, 0.42, 0.8877], ["O", 0.3314, 0.1646, 0.7005], ["O", 0.9709, 0.3771, 0.8713], ["Hf", 0.0296, 0.6246, 0.7081], ["O", 0.8335, 0.8387, 0.6467], ["O", 0.1913, 0.6553, 0.6905], ["O", 0.3635, 0.6547, 0.6458], ["N", 0.594, 0.821, 0.8815], ["O", 0.8552, 0.6821, 0.7068], ["Hf", 0.608, 0.7668, 0.8218], ["O", 0.3042, 0.1788, 0.9435], ["O", 0.5914, 0.9263, 0.6148], ["O", 0.1503, 0.0795, 0.6681], ["O", 0.198, 0.304, 0.5382], ["N", 0.5676, 0.7473, 0.9595], ["O", 0.3137, 0.9272, 0.678], ["O", 0.3064, 0.8608, 0.9529], ["O", 0.4745, 0.7793, 0.7917], ["O", 0.3391, 0.8977, 0.4949], ["Hf", 0.327, 0.6582, 0.5747], ["O", 0.2999, 0.4976, 0.5831], ["Hf", 0.7166, 0.1938, 0.8361], ["Hf", 0.602, 0.3507, 0.9076], ["N", 0.882, 0.3874, 0.9656], ["Hf", 0.5157, 0.0672, 0.5794], ["Hf", 0.3367, 0.8425, 0.8083], ["N", 0.9526, 0.4738, 0.6944], ["O", 0.2558, 0.6866, 0.8042], ["O", 0.4022, 0.6509, 0.9176], ["O", 0.2705, 0.0357, 0.8871], ["O", 0.651, 0.1539, 0.7798], ["N", 0.8757, 0.3035, 0.7684], ["Hf", 0.2388, 0.7808, 0.6504], ["Hf", 0.663, 0.9618, 0.9065], ["O", 0.4963, 0.6909, 0.5848], ["O", 0.8338, 0.3207, 0.5944], ["O", 0.5171, 0.011, 0.7328], ["O", 0.7524, 0.2859, 0.8929], ["Hf", 0.6195, 0.5735, 0.5532], ["O", 0.3337, 0.4911, 0.7455], ["O", 0.8286, 0.8937, 0.7372], ["O", 0.6034, 0.3306, 0.8421], ["Hf", 0.8424, 0.4255, 0.9069], ["O", 0.422, 0.2779, 0.771], ["Hf", 0.181, 0.9723, 0.7207], ["Hf", 0.8229, 0.6753, 0.6392], ["Hf", 0.4424, 0.8118, 0.92], ["O", 0.1512, 0.0125, 0.5927], ["O", 0.5265, 0.2165, 0.5617], ["N", 0.305, 0.8343, 0.5964], ["Hf", 0.2906, 0.0579, 0.6278], ["O", 0.1022, 0.8603, 0.6755], ["Hf", 0.4031, 0.1217, 0.7543], ["Hf", 0.0266, 0.0886, 0.6227], ["O", 0.7335, 0.2982, 0.5266], ["O", 0.6624, 0.7315, 0.5182], ["O", 0.6815, 0.6863, 0.6029], ["N", 0.3663, 0.4152, 0.9741], ["O", 0.9934, 0.5273, 0.5313], ["Hf", 0.1327, 0.3627, 0.873], ["O", 0.5, 0.9839, 0.9249], ["O", 0.2548, 0.2178, 0.6212], ["O", 0.5128, 0.2345, 0.9366], ["Hf", 0.3492, 0.5041, 0.9203], ["O", 0.4072, 0.1963, 0.8522], ["Hf", 0.94, 0.7396, 0.8893], ["Hf", 0.6504, 0.6618, 0.9153], ["O", 0.7918, 0.728, 0.9161], ["Hf", 0.7641, 0.9885, 0.6244], ["Hf", 0.3015, 0.5325, 0.6873], ["O", 0.9017, 0.3711, 0.4888], ["Hf", 0.9437, 0.8894, 0.6929], ["O", 0.6388, 0.0883, 0.8694], ["O", 0.3364, 0.8323, 0.8709], ["O", 0.1033, 0.2957, 0.9318], ["N", 0.6856, 0.4861, 0.9324], ["O", 0.9933, 0.8178, 0.943], ["O", 0.0689, 0.4419, 0.6061], ["O", 0.9844, 0.1385, 0.9544], ["O", 0.3941, 0.356, 0.4866], ["Hf", 0.4285, 0.3462, 0.8291], ["O", 0.3504, 0.0412, 0.5672], ["O", 0.4992, 0.472, 0.7962], ["Hf", 0.9519, 0.1466, 0.7601], ["O", 0.0713, 0.6095, 0.816], ["O", 0.3692, 0.0076, 0.8043], ["O", 0.8705, 0.8624, 0.4928], ["O", 0.8077, 0.1181, 0.7292], ["O", 0.0094, 0.7568, 0.75], ["Hf", 0.61, 0.8216, 0.5652], ["Hf", 0.9175, 0.8754, 0.5524], ["O", 0.0477, 0.0808, 0.8067], ["Hf", 0.6583, 0.5052, 0.8104], ["O", 0.6955, 0.8826, 0.7925], ["O", 0.8995, 0.9209, 0.0009], ["O", 0.2162, 0.8551, 0.7605], ["O", 0.6236, 0.4415, 0.5892], ["O", 0.1688, 0.2051, 0.8621], ["Hf", 0.9473, 0.5024, 0.8264], ["Hf", 0.5172, 0.9408, 0.674], ["O", 0.1253, 0.5146, 0.7402], ["O", 0.7562, 0.894, 0.5701], ["O", 0.5339, 0.7792, 0.6776], ["O", 0.8756, 0.5264, 0.6057], ["Hf", 0.1853, 0.8877, 0.9019], ["O", 0.7887, 0.4618, 0.8413], ["O", 0.9133, 0.02, 0.5843], ["Hf", 0.928, 0.3803, 0.6406], ["N", 0.0462, 0.0046, 0.8906], ["Hf", 0.8526, 0.4315, 0.5454], ["Hf", 0.5054, 0.4089, 0.7354], ["O", 0.0313, 0.2462, 0.6372], ["O", 0.7518, 0.0118, 0.9567], ["O", 0.928, 0.7308, 0.577]]}, "definitions": "The barrier for holes is the channel's valence edge less the insulator's, and that for electrons is the insulator's conduction edge less the channel's. By our own rule, the glass's valence edge passes over one filled level for every 20 anions, which in oxides usually puts it 0.2 to 0.7 eV under the highest, and with nitrogen can put it further. Its conduction edge passes over up to as many empty levels that are spread over fewer than ten atoms.", "run_times": ["r²SCAN and HSE06 on the channel's crystal in our DFT code (8 atoms): 64 s on 16 vCPUs (AMD EPYC).", "melt, quench and vibrations of the glass with PET-MAD, 6 runs (99 atoms): 1,754 to 2,446 s each on 4 vCPUs (AMD EPYC).", "r²SCAN relaxation of the glass in our DFT code, 6 runs (99 atoms): 129 to 827 s each on 16 vCPUs (AMD EPYC, Intel Xeon).", "levels of the glass in our DFT code, once with HSE06 and twice with dielectric-dependent PBE0, 6 runs (99 atoms): 423 to 873 s each on 16 vCPUs (AMD EPYC, Intel Xeon).", "melt and quench of the insulator on the channel with PET-MAD, 10 runs (253 atoms): 480 to 1,538 s each on 16 vCPUs (AMD EPYC, Intel Xeon).", "r²SCAN relaxation of the stack in our DFT code, 10 runs (253 atoms): 360 to 1,052 s each on 16 vCPUs (AMD EPYC, Intel Xeon)."]}